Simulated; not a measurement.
{"formula": "CaLaPtGa", "space_group": "Amm2", "property": "orbital make-up of the electronic states", "method": {"name": "r²SCAN, with Löwdin's projections of the states", "program": "our DFT code", "known_error": "In our tests on 61 crystals, our DFT code and VASP agreed within 0.05 eV on a centre and 1 point on a share nine times in ten, but another choice of orbitals often changes a share by 10 to 60% of itself, and typically moves a centre by 0.1 eV, or by 0.3 for an early metal's d and 0.7 for a metal's p."}, "notes": ["Our DFT code projects the states on free atoms' orbitals, made orthogonal by Löwdin's method, and our own script averages over energy, so counts and shares are approximate.", "A shell's centre is the mean energy of the middle 80% of its filled states, over all its element's atoms, and its marks are the means around their 10% and 90% points. Its count includes its share of the bonds, so a formally empty shell has one too.", "Energies are from the Fermi level, and states are counted down to −12 eV, or −17 for La 5d, Ga 4s and Ga 4p. A shell may have gaps between its marks, so its centre is a mean and needn't be a level. Weight in a distant band can pull a mark far out, and the centre too.", "Densities of states are of both spins, and are converged to about 5%, except beside narrow peaks and in dips. Those at the Fermi level are averaged over about 0.1 eV, so beside a steep edge they take in its tail.", "The rest of the states lies in shells that aren't named, such as most elements' outer s, or in no orbital, as between the atoms. Most metals' empty p shells aren't projected on, so their neighbours' counts and shares take in part of that weight.", "The empty d shell of Ca is projected on for the shares, and not for the counts.", "The d shells of Ca and La are wide enough to take in part of the neighbours' states, so their weight in the filled states and at the Fermi level can be too high.", "The f shell of La is empty in the free atom, so its count is mixed in from other states, and its weight in the filled states and at the Fermi level depends much on the projection.", "These states are calculated without spin–orbit coupling, which would split Pt 5d."], "values": {"filled_shells": {"La 5d": {"electrons_per_atom": 2.2, "centre_eV": -2.26, "lower_mark_eV": -5.1, "upper_mark_eV": -0.3}, "La 4f": {"electrons_per_atom": 0.2, "centre_eV": -1.92, "lower_mark_eV": -3.9, "upper_mark_eV": -0.2}, "Pt 5d": {"electrons_per_atom": 9.0, "centre_eV": -3.41, "lower_mark_eV": -4.0, "upper_mark_eV": -2.6}, "Ga 4s": {"electrons_per_atom": 1.4, "centre_eV": -6.2, "lower_mark_eV": -7.4, "upper_mark_eV": -2.2}, "Ga 4p": {"electrons_per_atom": 2.5, "centre_eV": -1.89, "lower_mark_eV": -4.2, "upper_mark_eV": -0.2}}, "states_at_the_fermi_level_per_eV_per_atom": 0.73, "mean_states_per_eV_per_atom_in_ranges_from_the_fermi_level": {"−1.5 to 0 eV": 0.58, "−0.3 to 0 eV": 0.72, "0 to 0.3 eV": 0.84, "0 to 1.5 eV": 0.86}, "shares_at_the_fermi_level_percent": {"Ga 4p": 33, "La 5d": 30, "Ca 3d": 15, "Pt 5d": 7, "La 4f": 4, "Ga 4s": 1, "the rest": 11}, "states_at_the_fermi_level_per_eV_per_atom_of_its_element": {"Ca 3d": 0.42, "La 5d": 0.86, "La 4f": 0.12, "Pt 5d": 0.2, "Ga 4s": 0.024, "Ga 4p": 0.94}}, "structure": {"cell": {"a": 4.207, "b": 4.191, "c": 11.613}, "sites": [["Ca", "2a", 0, 0, 0], ["La", "2b", 0.5, 0, 0.2849], ["Pt", "2a", 0, 0, 0.7149], ["Ga", "2b", 0.5, 0, 0.5742]], "relaxed_in": "r²SCAN", "starting_structure": "a calculated one from the Alexandria database"}, "ground_state": {"method": "r²SCAN", "program": "our DFT code", "energy_above_hull_meV_per_atom": 70, "magnetic_order": "none"}, "notes_on_the_results": {"notes": ["Within 1.5 eV of the Fermi level the density of states, per eV and atom and averaged over about 0.1 eV, is highest (1.22) at +1.25 eV. Within 1.5 eV of the Fermi level it is lowest (0.35) at the lower end of that range."]}, "run_times": {"this_property": ["Our DFT code, r²SCAN single point with density of states, 2 runs (4 atoms, 9×9×9 k-mesh, 4,624-point k-mesh for the density of states): 28 to 30 s each on 16 vCPUs (AMD EPYC).", "Of these, the runs added for the analysis of the shells (methods run: r²SCAN) used 7.5 vCPU-minutes.", "Of these, the runs added for the analysis of the Fermi level (methods run: r²SCAN) used 8.0 vCPU-minutes.", "A calculation may also rest on runs that weren't added for it."]}}